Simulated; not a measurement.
{"formula": "LiRuTeO6", "space_group": "P4_2nm", "property": "band gap", "method": {"name": "HSE06, without phonons or spin–orbit coupling", "program": "dft", "known_error": "In our one test on a magnet of a 4d or 5d metal HSE06's gap was about 2 eV wider than the measured one, and in 44 magnetic insulators of 3d metals it missed by 0.7 eV on average."}, "notes": ["Whether the gap is direct is judged in the zone of the magnetic cell, which is twice as large as the crystal's primitive cell and folds its bands.", "Spin–orbit coupling, which is left out, may change this gap.", "The remaining notes are on the crystal's structure and ground state.", "The magnetic orders were compared without spin–orbit coupling, which is strong on Ru, and can change which is lowest.", "r²SCAN can choose the wrong magnetic order, or give one to a crystal that really has none."], "caution": "Some of these results are doubtful; see the notes after them.", "values": {"band_gap_eV": 1.81, "gap_type": "direct", "least_direct_gap_eV": 1.81, "band_gap_with_spin_orbit_eV": null}, "structure": {"cell": {"a": 4.628, "c": 8.897}, "sites": [["Li", "2a", 0, 0, 0], ["Ru", "2a", 0, 0, 0.3275], ["Te", "2a", 0, 0, 0.6689], ["O", "4c", 0.1871, 0.1871, 0.4991], ["O", "4c", 0.2036, 0.2036, 0.1717], ["O", "4c", 0.1995, 0.1995, 0.8259]], "relaxed_in": "r²SCAN", "starting_structure": "a calculated one from the Alexandria database"}, "ground_state": {"method": "r²SCAN", "program": "dft", "energy_above_hull_meV_per_atom": 2, "band_gap_eV": 0.55, "band_gap_with_spin_orbit_eV": 0.55, "magnetic_order": "antiferromagnetic"}, "notes_on_the_results": {"notes": ["HSE06 can hold up moments and open a false gap in a compound of a 4d or 5d metal that is really a metal, as many ruthenates and molybdates are.", "HSE06 with spin–orbit coupling isn't set up here for magnets. The change that the coupling makes in r²SCAN would leave a gap of 1.81 eV, but what it does to this partly filled shell there needn't hold in HSE06."]}, "run_times": {"this_property": ["HSE06 single point with band energies (36 atoms, 32 k-points, bands at 3 k-points, spin-polarised): 2.8 min on 16 vCPUs (Intel Xeon)."]}}